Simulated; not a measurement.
{"formula": "InSb", "space_group": "F-43m", "property": "sound speeds, the Debye temperature, and rough estimates of the thermal conductivity", "method": {"name": "Christoffel's equation for sound, starting from the crystal as relaxed in optB88-vdW", "program": "VASP 6.6.1", "run_in": "optB88-vdW", "by_quantity": ["Debye temperature, longitudinal speed of sound, transverse speed of sound: optB88-vdW, from the elastic constants"], "in_general": "The elastic constants, from strained cells in the ground state's own method, give the speeds and the Debye temperature. Cahill's model gives the conductivity of a glass, and Slack's formula a rough one for the crystal, with no scattering calculated and the anharmonicity guessed from Poisson's ratio. In our test on 51 measured crystals, with r²SCAN's elastic constants, Slack's was typically off by a factor of 2.6, either way. The ground state's own program gives the stresses. Our own scripts fit the elastic constants to them, and apply the published formulas."}, "values": {"longitudinal_sound_speed_of_a_polycrystal_in_km/s": 3.4, "shear_sound_speed_of_a_polycrystal_in_km/s": 1.86, "Debye_mean_of_the_sound_speeds_in_km/s": 2.06, "highest_sound_speed_in_any_direction_in_km/s": 3.62, "lowest_sound_speed_in_any_direction_in_km/s": 1.51, "acoustic_impedance_of_a_polycrystal_in_MRayl": 18.5, "Debye_temperature_from_the_elastic_constants_in_K": 185, "least_lattice_thermal_conductivity_at_300_K_by_Cahill's_model_in_W/(m_K)": 0.35, "lattice_thermal_conductivity_at_300_K_by_Slack's_formula_in_W/(m_K)": null}, "structure": {"cell": {"a": 6.612}, "sites": [["In", "4a", 0, 0, 0], ["Sb", "4c", 0.25, 0.25, 0.25]], "relaxed_in": "optB88-vdW", "starting_structure": "a measured one from the Crystallography Open Database"}, "notes_on_the_results": {"notes": ["Sound, from the elastic constants by VASP's optB88-vdW: in a polycrystal 3.40 km/s lengthwise and 1.86 in shear, from a bulk modulus of 37.9 GPa, a shear modulus of 18.9 GPa and a density of 5.44 g/cm³. Its acoustic impedance is 18.5 MRayl.", "The three waves' speeds in km/s are 3.16, 2.14 and 2.14 along a. Over all directions they range from 1.51 to 3.62.", "Debye temperature: 185 K, from a mean speed of 2.06 km/s, which is over the single crystal's directions and weights the slowest waves most.", "Cahill's model gives 0.35 W/(m K) at 300 K for the conductivity that its lattice would have as a glass, which is roughly the least that it could have.", "In optB88-vdW it is a metal, whose electrons carry and scatter heat, so Slack's estimate is left out."]}, "run_times": {"this_calculation": ["The learned potential PET-OMat, finite-difference Hessian to precondition DFT's relaxation, 2 runs (2 atoms): 11 to 12 s each on 4 vCPUs (AMD EPYC).", "VASP, optB88-vdW relaxation in a fixed cell for the elastic constants, 2 runs (2 atoms, 18×18×18 k-mesh, 3 steps): 4.0 to 4.8 min each on 16 vCPUs (AMD EPYC).", "Together these used 2.4 vCPU-hours."]}}